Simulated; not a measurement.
{"formula": "AlSb", "space_group": "F-43m", "property": "the elastic constants, and the bulk, shear and Young's moduli", "method": {"name": "small strains, starting from the crystal as relaxed in vdW-DF3-opt2", "program": "VASP 6.6.1", "run_in": "vdW-DF3-opt2", "as_run": ["VASP strained the relaxed crystal, in vdW-DF3-opt2."], "in_general": "The cell is strained slightly along each independent direction, its atoms are relaxed, and the elastic constants are read from the stresses, in the ground state's own method and magnetic order. The moduli are Hill's means for a dense polycrystal at 0 K. They say how a perfect crystal gives at first, and nothing of when it yields or breaks. Our DFT code, VASP or ABINIT gives the forces and stresses, and our own scripts fit the constants to them. Outside our DFT code they also relax the atoms, and they correct VASP's stress for its cutoff."}, "notes": ["VASP strained the relaxed crystal, in vdW-DF3-opt2."], "values": {"bulk_modulus_in_GPa": 52, "shear_modulus_in_GPa": 29, "Young's_modulus_in_GPa": 74}, "structure": {"cell": {"a": 6.187}, "sites": [["Al", "4a", 0, 0, 0], ["Sb", "4c", 0.25, 0.25, 0.25]], "relaxed_in": "vdW-DF3-opt2", "starting_structure": "a measured one from the Crystallography Open Database"}, "notes_on_the_results": {"notes": ["Elastic constants in GPa (atoms relaxed under strains of about 1%): C₁₁ = 78.3, C₁₂ = 38.1, C₄₄ = 37.6.", "A polycrystal, by Hill's mean: bulk modulus 51.5 GPa, shear modulus 29.3 GPa, Young's modulus 73.8 GPa, Poisson's ratio 0.26."]}, "run_times": {"this_calculation": ["The learned potential PET-OMat, finite-difference Hessian to precondition DFT's relaxation, 2 runs (2 atoms): 9 to 10 s each on 4 vCPUs (AMD EPYC).", "VASP, vdW-DF3-opt2 relaxation in a fixed cell for the elastic constants, 2 runs (2 atoms, 7×7×7 k-mesh, 2 steps): 28 s to 2.8 min each on 16 vCPUs (AMD EPYC).", "Together these used 53 vCPU-minutes."]}}